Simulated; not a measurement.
{"material": "amorphous In₀.₆Hf₀.₄O₁.₇ on GaN", "family": "amorphous insulators on GaN and silicon carbide", "design": {"channel": "GaN", "host": "In", "guest": "Hf", "share": 0.4, "nitrogen": 0}, "what": "one periodic stack of amorphous In₀.₆Hf₀.₄O₁.₇ and GaN(0001), with two interfaces", "formula": "Ga120Hf17In26H18N120O82", "method": "Quenched from the melt with the learned potential PET-MAD, and partly relaxed in r²SCAN with the channel's inner planes held. The barriers use this stack's line-up, HSE06 edges for the channel, and dielectric-dependent PBE0 edges for the vibrating glass. The channel is two mirrored halves, whose backs are capped with hydrogen and face each other across a gap.", "check_against_measurements": {"summary": "Barriers for holes were compared with 18 photoemission values from three groups, mostly of simple oxides on GaN. A change of insulator within one group's values was 0.63 eV off, against 1.03 eV for predicting no change, but among the metal oxides alone it was hardly better than predicting no change. Barriers for electrons failed the same check (1.6 eV off, no better than no change), and oxynitrides, the interface's own dipole and the other properties are unchecked.", "properties": {"barrier for holes": {"bar": "missed, with an error in a change of 0.63 eV, where 0.5 was allowed and predicting no change gives 1.03", "least_change_taken_as_resolved": "0.65 eV"}}, "failed": {"barrier for electrons": "an error in a change of 1.63 eV, against a bar of 0.50 and 1.60 for predicting no change"}}, "known_limit": "Against 12 measured cases on GaN and SiC, ten of this method's conduction edges were within about 0.8 eV, as often high as low. MgO's was about 3 eV too low, and that of an oxide of Al and Ti 1.5 eV too high. So a change in the barrier for electrons between insulators was no better than predicting none.", "caveats": ["By our own rule, a cell is partly crystallised if its cations' strongest Bragg peak is over half a perfect crystal's. Glassy ones have 0.15 to 0.4 of it, and some lie between.", "The hybrid's gaps of these glasses can miss those of real films by about 2 eV either way. Silica's is 9.9 eV against a measured 8.9 (Afanas'ev and Stesmans, 2000), and MgO's barriers on GaN are 2.3 eV for holes and 0.1 for electrons, against a measured 1.2 and 2.8 (Supardan and colleagues, 2019)."], "quench_ps": 13.8, "partly_crystallised": false, "strongest_bragg_peak_of_the_cations": 0.488, "barriers_ev": {"electrons": -0.549, "holes": 1.166}, "r2scan_gap_at_one_k_point_ev": 2.029, "largest_force_left_ev_angstrom": 0.07, "structure_from_learned_potential": {"lattice_angstrom": [[9.567, 5.524, 0.0], [-9.567, 5.524, 0.0], [0.0, 0.0, 47.058]], "sites_fractional": [["Ga", 0.0004, 0.5007, 0.5953], ["Ga", 0.167, 0.8321, 0.5956], ["Ga", 0.0008, 0.0, 0.5964], ["Ga", 0.1648, 0.3345, 0.596], ["Ga", 0.3355, 0.6657, 0.5952], ["Ga", 0.3336, 0.1715, 0.5965], ["Ga", 0.4966, 0.499, 0.5958], ["Ga", 0.6672, 0.8345, 0.5967], ["Ga", 0.4995, 0.9966, 0.5963], ["Ga", 0.6653, 0.3315, 0.5958], ["Ga", 0.8342, 0.6661, 0.596], ["Ga", 0.8322, 0.1665, 0.5958], ["N", 0.1683, 0.6669, 0.5822], ["N", 0.3336, 0.0021, 0.5836], ["N", 0.1649, 0.1674, 0.5825], ["N", 0.3316, 0.4975, 0.5817], ["N", 0.502, 0.8339, 0.5816], ["N", 0.5003, 0.3338, 0.5822], ["N", 0.6663, 0.6662, 0.5835], ["N", 0.8348, 0.0008, 0.5826], ["N", 0.6655, 0.1653, 0.5825], ["N", 0.8322, 0.4985, 0.5823], ["N", 0.9996, 0.833, 0.5825], ["N", 0.9983, 0.3331, 0.5825], ["Ga", 0.1672, 0.6668, 0.5409], ["Ga", 0.3337, 0.0006, 0.5416], ["Ga", 0.1663, 0.1668, 0.5412], ["Ga", 0.3331, 0.4995, 0.5408], ["Ga", 0.5007, 0.8337, 0.5409], ["Ga", 0.5, 0.3333, 0.541], ["Ga", 0.6666, 0.6668, 0.5416], ["Ga", 0.8336, 1.0, 0.5413], ["Ga", 0.6665, 0.1664, 0.5412], ["Ga", 0.833, 0.4997, 0.541], ["Ga", 0.9998, 0.8335, 0.5411], ["Ga", 0.9999, 0.3331, 0.541], ["N", 0.0, 0.5, 0.5274], ["N", 0.1667, 0.8333, 0.5274], ["N", 0.0, 0.0, 0.5274], ["N", 0.1667, 0.3333, 0.5274], ["N", 0.3333, 0.6667, 0.5274], ["N", 0.3333, 0.1667, 0.5274], ["N", 0.5, 0.5, 0.5274], ["N", 0.6667, 0.8333, 0.5274], ["N", 0.5, 0.0, 0.5274], ["N", 0.6667, 0.3333, 0.5274], ["N", 0.8333, 0.6667, 0.5274], ["N", 0.8333, 0.1667, 0.5274], ["Ga", 0.0, 0.5, 0.4859], ["Ga", 0.1667, 0.8333, 0.4859], ["Ga", 0.0, 0.0, 0.4859], ["Ga", 0.1667, 0.3333, 0.4859], ["Ga", 0.3333, 0.6667, 0.4859], ["Ga", 0.3333, 0.1667, 0.4859], ["Ga", 0.5, 0.5, 0.4859], ["Ga", 0.6667, 0.8333, 0.4859], ["Ga", 0.5, 0.0, 0.4859], ["Ga", 0.6667, 0.3333, 0.4859], ["Ga", 0.8333, 0.6667, 0.4859], ["Ga", 0.8333, 0.1667, 0.4859], ["N", 0.1667, 0.6667, 0.4722], ["N", 0.3333, 1.0, 0.4722], ["N", 0.1667, 0.1667, 0.4722], ["N", 0.3333, 0.5, 0.4722], ["N", 0.5, 0.8333, 0.4722], ["N", 0.5, 0.3333, 0.4722], ["N", 0.6667, 0.6667, 0.4722], ["N", 0.8333, 1.0, 0.4722], ["N", 0.6667, 0.1667, 0.4722], ["N", 0.8333, 0.5, 0.4722], ["N", 0.0, 0.8333, 0.4722], ["N", 1.0, 0.3333, 0.4722], ["Ga", 0.1667, 0.6667, 0.4307], ["Ga", 0.3333, 1.0, 0.4307], ["Ga", 0.1667, 0.1667, 0.4307], ["Ga", 0.3333, 0.5, 0.4307], ["Ga", 0.5, 0.8333, 0.4307], ["Ga", 0.5, 0.3333, 0.4307], ["Ga", 0.6667, 0.6667, 0.4307], ["Ga", 0.8333, 1.0, 0.4307], ["Ga", 0.6667, 0.1667, 0.4307], ["Ga", 0.8333, 0.5, 0.4307], ["Ga", 0.0, 0.8333, 0.4307], ["Ga", 1.0, 0.3333, 0.4307], ["N", 0.0, 0.5, 0.4171], ["N", 0.1667, 0.8333, 0.4171], ["N", 0.0, 0.0, 0.4171], ["N", 0.1667, 0.3333, 0.4171], ["N", 0.3333, 0.6667, 0.4171], ["N", 0.3333, 0.1667, 0.4171], ["N", 0.5, 0.5, 0.4171], ["N", 0.6667, 0.8333, 0.4171], ["N", 0.5, 0.0, 0.4171], ["N", 0.6667, 0.3333, 0.4171], ["N", 0.8333, 0.6667, 0.4171], ["N", 0.8333, 0.1667, 0.4171], ["Ga", 0.0, 0.5, 0.3755], ["Ga", 0.1667, 0.8333, 0.3755], ["Ga", 0.0, 0.0, 0.3755], ["Ga", 0.1667, 0.3333, 0.3755], ["Ga", 0.3333, 0.6667, 0.3755], ["Ga", 0.3333, 0.1667, 0.3755], ["Ga", 0.5, 0.5, 0.3755], ["Ga", 0.6667, 0.8333, 0.3755], ["Ga", 0.5, 0.0, 0.3755], ["Ga", 0.6667, 0.3333, 0.3755], ["Ga", 0.8333, 0.6667, 0.3755], ["Ga", 0.8333, 0.1667, 0.3755], ["N", 0.1667, 0.6667, 0.3619], ["N", 0.3333, 1.0, 0.3619], ["N", 0.1667, 0.1667, 0.3619], ["N", 0.3333, 0.5, 0.3619], ["N", 0.5, 0.8333, 0.3619], ["N", 0.5, 0.3333, 0.3619], ["N", 0.6667, 0.6667, 0.3619], ["N", 0.8333, 1.0, 0.3619], ["N", 0.6667, 0.1667, 0.3619], ["N", 0.8333, 0.5, 0.3619], ["N", 0.0, 0.8333, 0.3619], ["N", 1.0, 0.3333, 0.3619], ["H", 0.3333, 1.0, 0.3402], ["H", 0.1667, 0.1667, 0.3402], ["H", 0.3333, 0.5, 0.3402], ["H", 0.5, 0.8333, 0.3402], ["H", 0.6667, 0.6667, 0.3402], ["H", 0.6667, 0.1667, 0.3402], ["H", 0.8333, 0.5, 0.3402], ["H", 0.0, 0.8333, 0.3402], ["H", 1.0, 0.3333, 0.3402], ["Ga", 0.9971, 0.4934, 0.0012], ["Ga", 0.1515, 0.8238, 0.0005], ["Ga", 0.0005, 0.0057, 0.0002], ["Ga", 0.1689, 0.3392, 0.9993], ["Ga", 0.327, 0.664, 0.0009], ["Ga", 0.3335, 0.1657, 0.0002], ["Ga", 0.5092, 0.5049, 0.9979], ["Ga", 0.6595, 0.8308, 0.9989], ["Ga", 0.4958, 0.997, 0.9975], ["Ga", 0.6672, 0.3322, 0.9988], ["Ga", 0.8551, 0.6757, 0.9998], ["Ga", 0.8311, 0.165, 0.0005], ["N", 0.1606, 0.662, 0.0148], ["N", 0.3267, 0.9928, 0.012], ["N", 0.1688, 0.1704, 0.0134], ["N", 0.3409, 0.504, 0.013], ["N", 0.4959, 0.8326, 0.0135], ["N", 0.5021, 0.3342, 0.0127], ["N", 0.6784, 0.6726, 0.012], ["N", 0.8287, 0.9971, 0.013], ["N", 0.6615, 0.1632, 0.0131], ["N", 0.8314, 0.4994, 0.0131], ["N", 0.0008, 0.8449, 0.016], ["N", 0.9984, 0.3289, 0.0147], ["Ga", 0.1661, 0.6661, 0.0556], ["Ga", 0.3326, 0.9986, 0.0543], ["Ga", 0.1669, 0.1672, 0.0548], ["Ga", 0.3348, 0.5004, 0.0546], ["Ga", 0.4998, 0.8338, 0.0548], ["Ga", 0.5007, 0.3341, 0.0545], ["Ga", 0.6686, 0.6679, 0.0541], ["Ga", 0.8326, 0.9992, 0.0547], ["Ga", 0.6656, 0.1659, 0.0546], ["Ga", 0.8327, 0.4999, 0.0549], ["Ga", 0.9999, 0.8348, 0.0562], ["Ga", 0.0001, 0.3325, 0.0554], ["N", 0.0, 0.5, 0.0688], ["N", 0.1667, 0.8333, 0.0688], ["N", 0.0, 0.0, 0.0688], ["N", 0.1667, 0.3333, 0.0688], ["N", 0.3333, 0.6667, 0.0688], ["N", 0.3333, 0.1667, 0.0688], ["N", 0.5, 0.5, 0.0688], ["N", 0.6667, 0.8333, 0.0688], ["N", 0.5, 0.0, 0.0688], ["N", 0.6667, 0.3333, 0.0688], ["N", 0.8333, 0.6667, 0.0688], ["N", 0.8333, 0.1667, 0.0688], ["Ga", 0.0, 0.5, 0.1104], ["Ga", 0.1667, 0.8333, 0.1104], ["Ga", 0.0, 0.0, 0.1104], ["Ga", 0.1667, 0.3333, 0.1104], ["Ga", 0.3333, 0.6667, 0.1104], ["Ga", 0.3333, 0.1667, 0.1104], ["Ga", 0.5, 0.5, 0.1104], ["Ga", 0.6667, 0.8333, 0.1104], ["Ga", 0.5, 0.0, 0.1104], ["Ga", 0.6667, 0.3333, 0.1104], ["Ga", 0.8333, 0.6667, 0.1104], ["Ga", 0.8333, 0.1667, 0.1104], ["N", 0.1667, 0.6667, 0.124], ["N", 0.3333, 1.0, 0.124], ["N", 0.1667, 0.1667, 0.124], ["N", 0.3333, 0.5, 0.124], ["N", 0.5, 0.8333, 0.124], ["N", 0.5, 0.3333, 0.124], ["N", 0.6667, 0.6667, 0.124], ["N", 0.8333, 1.0, 0.124], ["N", 0.6667, 0.1667, 0.124], ["N", 0.8333, 0.5, 0.124], ["N", 0.0, 0.8333, 0.124], ["N", 1.0, 0.3333, 0.124], ["Ga", 0.1667, 0.6667, 0.1656], ["Ga", 0.3333, 1.0, 0.1656], ["Ga", 0.1667, 0.1667, 0.1656], ["Ga", 0.3333, 0.5, 0.1656], ["Ga", 0.5, 0.8333, 0.1656], ["Ga", 0.5, 0.3333, 0.1656], ["Ga", 0.6667, 0.6667, 0.1656], ["Ga", 0.8333, 1.0, 0.1656], ["Ga", 0.6667, 0.1667, 0.1656], ["Ga", 0.8333, 0.5, 0.1656], ["Ga", 0.0, 0.8333, 0.1656], ["Ga", 1.0, 0.3333, 0.1656], ["N", 0.0, 0.5, 0.1792], ["N", 0.1667, 0.8333, 0.1792], ["N", 0.0, 0.0, 0.1792], ["N", 0.1667, 0.3333, 0.1792], ["N", 0.3333, 0.6667, 0.1792], ["N", 0.3333, 0.1667, 0.1792], ["N", 0.5, 0.5, 0.1792], ["N", 0.6667, 0.8333, 0.1792], ["N", 0.5, 0.0, 0.1792], ["N", 0.6667, 0.3333, 0.1792], ["N", 0.8333, 0.6667, 0.1792], ["N", 0.8333, 0.1667, 0.1792], ["Ga", 0.0, 0.5, 0.2208], ["Ga", 0.1667, 0.8333, 0.2208], ["Ga", 0.0, 0.0, 0.2208], ["Ga", 0.1667, 0.3333, 0.2208], ["Ga", 0.3333, 0.6667, 0.2208], ["Ga", 0.3333, 0.1667, 0.2208], ["Ga", 0.5, 0.5, 0.2208], ["Ga", 0.6667, 0.8333, 0.2208], ["Ga", 0.5, 0.0, 0.2208], ["Ga", 0.6667, 0.3333, 0.2208], ["Ga", 0.8333, 0.6667, 0.2208], ["Ga", 0.8333, 0.1667, 0.2208], ["N", 0.1667, 0.6667, 0.2344], ["N", 0.3333, 1.0, 0.2344], ["N", 0.1667, 0.1667, 0.2344], ["N", 0.3333, 0.5, 0.2344], ["N", 0.5, 0.8333, 0.2344], ["N", 0.5, 0.3333, 0.2344], ["N", 0.6667, 0.6667, 0.2344], ["N", 0.8333, 1.0, 0.2344], ["N", 0.6667, 0.1667, 0.2344], ["N", 0.8333, 0.5, 0.2344], ["N", 0.0, 0.8333, 0.2344], ["N", 1.0, 0.3333, 0.2344], ["H", 0.3333, 1.0, 0.256], ["H", 0.1667, 0.1667, 0.256], ["H", 0.3333, 0.5, 0.256], ["H", 0.5, 0.8333, 0.256], ["H", 0.6667, 0.6667, 0.256], ["H", 0.6667, 0.1667, 0.256], ["H", 0.8333, 0.5, 0.256], ["H", 0.0, 0.8333, 0.256], ["H", 1.0, 0.3333, 0.256], ["O", 0.3389, 0.7805, 0.6868], ["O", 0.7796, 0.7921, 0.9178], ["O", 0.2901, 0.4788, 0.6928], ["O", 0.6517, 0.3168, 0.6352], ["In", 0.4912, 0.7267, 0.8696], ["O", 0.7501, 0.4359, 0.8429], ["In", 0.0669, 0.0973, 0.7165], ["Hf", 0.0025, 0.6619, 0.66], ["O", 0.499, 0.3709, 0.912], ["O", 0.4556, 0.3836, 0.7979], ["O", 0.9932, 0.1876, 0.6825], ["O", 0.8353, 0.1709, 0.6357], ["O", 0.8747, 0.1423, 0.907], ["O", 0.5993, 0.0837, 0.8363], ["In", 0.3013, 0.8732, 0.8779], ["O", 0.1792, 0.3699, 0.7941], ["In", 0.8424, 0.7748, 0.7768], ["In", 0.2038, 0.9474, 0.7637], ["O", 0.5116, 0.9882, 0.6354], ["O", 0.3701, 0.6733, 0.6326], ["O", 0.0028, 0.0274, 0.8587], ["O", 0.885, 0.92, 0.8082], ["O", 0.4604, 0.2812, 0.8458], ["Hf", 0.0568, 0.6219, 0.7766], ["In", 0.1824, 0.194, 0.9437], ["O", 0.5912, 0.8462, 0.7994], ["O", 0.6968, 0.8846, 0.8593], ["In", 0.0925, 0.6383, 0.9407], ["Hf", 0.8624, 0.4255, 0.7193], ["In", 0.6386, 0.1416, 0.7602], ["O", 0.6973, 0.7123, 0.7384], ["O", 0.8389, 0.6453, 0.6354], ["O", 0.0474, 0.5449, 0.6905], ["In", 0.1821, 0.0031, 0.6579], ["O", 0.9982, 0.9969, 0.6362], ["O", 0.5637, 0.539, 0.9608], ["In", 0.4378, 0.2387, 0.7136], ["O", 0.2549, 0.7625, 0.9154], ["O", 0.4851, 0.4777, 0.635], ["Hf", 0.4677, 0.559, 0.7162], ["In", 0.3578, 0.2256, 0.8831], ["O", 0.4813, 0.9907, 0.9574], ["O", 0.6414, 0.3198, 0.7337], ["O", 0.4394, 0.4047, 0.7439], ["O", 0.0203, 0.7303, 0.9702], ["O", 0.058, 0.4856, 0.744], ["O", 0.3368, 0.1656, 0.961], ["O", 0.1371, 0.3799, 0.8565], ["Hf", 0.0236, 0.204, 0.8744], ["O", 0.0613, 0.8322, 0.6857], ["O", 0.6274, 0.8428, 0.9596], ["O", 0.2354, 0.1727, 0.687], ["O", 0.1506, 0.8238, 0.6348], ["In", 0.7814, 0.2891, 0.8229], ["O", 0.1739, 0.3525, 0.9612], ["Hf", 0.5812, 0.4832, 0.8337], ["O", 0.7125, 0.5934, 0.7991], ["In", 0.8414, 0.8289, 0.8761], ["In", 0.4245, 0.8078, 0.7744], ["O", 0.4708, 0.6531, 0.9119], ["O", 0.4997, 0.4228, 0.6877], ["O", 0.9773, 0.454, 0.9628], ["In", 0.2518, 0.5318, 0.8276], ["O", 0.9551, 0.4385, 0.7973], ["O", 0.8534, 0.1753, 0.8491], ["O", 0.8046, 0.3131, 0.6826], ["In", 0.6791, 0.8865, 0.7183], ["O", 0.8201, 0.5688, 0.689], ["In", 0.0751, 0.9312, 0.8288], ["O", 0.4792, 0.1292, 0.6844], ["O", 0.195, 0.7625, 0.7443], ["O", 0.0032, 0.0163, 0.9603], ["O", 0.2386, 0.6572, 0.7941], ["O", 0.4093, 0.9954, 0.7792], ["O", 0.8376, 0.2531, 0.7398], ["O", 0.3139, 0.7159, 0.8536], ["O", 0.3581, 0.0598, 0.9018], ["O", 0.5743, 0.949, 0.7433], ["O", 0.0016, 0.9078, 0.7449], ["Hf", 0.8505, 0.0154, 0.6591], ["O", 0.9793, 0.7633, 0.862], ["Hf", 0.2285, 0.645, 0.7154], ["In", 0.4964, 0.1748, 0.9348], ["O", 0.4564, 0.5647, 0.8409], ["Hf", 0.6359, 0.1571, 0.6624], ["Hf", 0.8316, 0.3061, 0.9361], ["O", 0.1667, 0.3518, 0.6356], ["In", 0.8857, 0.7489, 0.7147], ["O", 0.3865, 0.6533, 0.7399], ["Hf", 0.9925, 0.3056, 0.7704], ["In", 0.0006, 0.3555, 0.6614], ["In", 0.86, 0.5565, 0.8761], ["Hf", 0.4909, 0.8127, 0.6594], ["O", 0.5107, 0.9062, 0.8959], ["O", 0.2774, 0.134, 0.7422], ["O", 0.8678, 0.9274, 0.6977], ["O", 0.8223, 0.1528, 0.9612], ["In", 0.821, 0.9784, 0.9399], ["O", 0.8164, 0.1511, 0.7912], ["O", 0.6253, 0.2671, 0.792], ["O", 0.0942, 0.2232, 0.7501], ["O", 0.6825, 0.5979, 0.8751], ["O", 0.6741, 0.2239, 0.9072], ["O", 0.0438, 0.7875, 0.7927], ["In", 0.6774, 0.0845, 0.8786], ["Hf", 0.4461, 0.8111, 0.9365], ["In", 0.4347, 0.1126, 0.8183], ["O", 0.0074, 0.5108, 0.6345], ["O", 0.6843, 0.8581, 0.6355], ["Hf", 0.278, 0.2758, 0.776], ["O", 0.2217, 0.0958, 0.798], ["O", 0.68, 0.3149, 0.9594], ["In", 0.6279, 0.4382, 0.7683], ["O", 0.2691, 0.9758, 0.8446], ["O", 0.6702, 0.0012, 0.6801], ["O", 0.1787, 0.2113, 0.9003], ["O", 0.5664, 0.7213, 0.6886], ["O", 0.298, 0.6792, 0.9629], ["Hf", 0.3138, 0.3523, 0.6608], ["In", 0.6596, 0.4888, 0.6569], ["Hf", 0.75, 0.9836, 0.8196], ["O", 0.8765, 0.5852, 0.7481], ["O", 0.3134, 0.1861, 0.6352], ["O", 0.9297, 0.4971, 0.9104], ["Hf", 0.5931, 0.5771, 0.921]]}, "structure_after_r2scan": {"lattice_angstrom": [[9.567, 5.524, 0.0], [-9.567, 5.524, 0.0], [0.0, 0.0, 47.058]], "sites_fractional": [["Ga", 0.0007, 0.5007, 0.5953], ["Ga", 0.1674, 0.8318, 0.5957], ["Ga", 0.0013, 0.9997, 0.5965], ["Ga", 0.1656, 0.3345, 0.5961], ["Ga", 0.3354, 0.6652, 0.5955], ["Ga", 0.3342, 0.1716, 0.5966], ["Ga", 0.4971, 0.499, 0.5959], ["Ga", 0.6679, 0.8345, 0.5967], ["Ga", 0.4999, 0.9965, 0.5963], ["Ga", 0.6654, 0.3311, 0.5958], ["Ga", 0.8346, 0.6658, 0.5961], ["Ga", 0.8329, 0.1665, 0.5959], ["N", 0.1685, 0.6667, 0.5823], ["N", 0.3341, 0.0021, 0.5838], ["N", 0.1655, 0.1674, 0.5827], ["N", 0.3321, 0.4975, 0.5819], ["N", 0.5023, 0.8334, 0.5819], ["N", 0.5008, 0.334, 0.5823], ["N", 0.6669, 0.6663, 0.5836], ["N", 0.8354, 0.0009, 0.5828], ["N", 0.666, 0.165, 0.5828], ["N", 0.8325, 0.4983, 0.5824], ["N", 0.0001, 0.8329, 0.5827], ["N", 0.9991, 0.3332, 0.5827], ["Ga", 0.1673, 0.6668, 0.541], ["Ga", 0.3338, 0.0007, 0.5416], ["Ga", 0.1664, 0.1669, 0.5413], ["Ga", 0.3332, 0.4996, 0.5408], ["Ga", 0.5006, 0.8336, 0.541], ["Ga", 0.5, 0.3333, 0.5411], ["Ga", 0.6666, 0.6668, 0.5415], ["Ga", 0.8337, 0.0001, 0.5413], ["Ga", 0.6665, 0.1664, 0.5412], ["Ga", 0.833, 0.4997, 0.541], ["Ga", 0.9998, 0.8334, 0.5411], ["Ga", 0.0001, 0.3332, 0.5411], ["N", 0.0, 0.5, 0.5274], ["N", 0.1667, 0.8333, 0.5274], ["N", 0.0, 0.0, 0.5274], ["N", 0.1667, 0.3333, 0.5274], ["N", 0.3333, 0.6667, 0.5274], ["N", 0.3333, 0.1667, 0.5274], ["N", 0.5, 0.5, 0.5274], ["N", 0.6667, 0.8333, 0.5274], ["N", 0.5, 0.0, 0.5274], ["N", 0.6667, 0.3333, 0.5274], ["N", 0.8333, 0.6667, 0.5274], ["N", 0.8333, 0.1667, 0.5274], ["Ga", 0.0, 0.5, 0.4859], ["Ga", 0.1667, 0.8333, 0.4859], ["Ga", 0.0, 0.0, 0.4859], ["Ga", 0.1667, 0.3333, 0.4859], ["Ga", 0.3333, 0.6667, 0.4859], ["Ga", 0.3333, 0.1667, 0.4859], ["Ga", 0.5, 0.5, 0.4859], ["Ga", 0.6667, 0.8333, 0.4859], ["Ga", 0.5, 0.0, 0.4859], ["Ga", 0.6667, 0.3333, 0.4859], ["Ga", 0.8333, 0.6667, 0.4859], ["Ga", 0.8333, 0.1667, 0.4859], ["N", 0.1667, 0.6667, 0.4722], ["N", 0.3333, 1.0, 0.4722], ["N", 0.1667, 0.1667, 0.4722], ["N", 0.3333, 0.5, 0.4722], ["N", 0.5, 0.8333, 0.4722], ["N", 0.5, 0.3333, 0.4722], ["N", 0.6667, 0.6667, 0.4722], ["N", 0.8333, 1.0, 0.4722], ["N", 0.6667, 0.1667, 0.4722], ["N", 0.8333, 0.5, 0.4722], ["N", 0.0, 0.8333, 0.4722], ["N", 1.0, 0.3333, 0.4722], ["Ga", 0.1667, 0.6667, 0.4307], ["Ga", 0.3333, 1.0, 0.4307], ["Ga", 0.1667, 0.1667, 0.4307], ["Ga", 0.3333, 0.5, 0.4307], ["Ga", 0.5, 0.8333, 0.4307], ["Ga", 0.5, 0.3333, 0.4307], ["Ga", 0.6667, 0.6667, 0.4307], ["Ga", 0.8333, 1.0, 0.4307], ["Ga", 0.6667, 0.1667, 0.4307], ["Ga", 0.8333, 0.5, 0.4307], ["Ga", 0.0, 0.8333, 0.4307], ["Ga", 1.0, 0.3333, 0.4307], ["N", 0.0, 0.5, 0.4171], ["N", 0.1667, 0.8333, 0.4171], ["N", 0.0, 0.0, 0.4171], ["N", 0.1667, 0.3333, 0.4171], ["N", 0.3333, 0.6667, 0.4171], ["N", 0.3333, 0.1667, 0.4171], ["N", 0.5, 0.5, 0.4171], ["N", 0.6667, 0.8333, 0.4171], ["N", 0.5, 0.0, 0.4171], ["N", 0.6667, 0.3333, 0.4171], ["N", 0.8333, 0.6667, 0.4171], ["N", 0.8333, 0.1667, 0.4171], ["Ga", 0.0, 0.5, 0.3755], ["Ga", 0.1667, 0.8333, 0.3755], ["Ga", 0.0, 0.0, 0.3755], ["Ga", 0.1667, 0.3333, 0.3755], ["Ga", 0.3333, 0.6667, 0.3755], ["Ga", 0.3333, 0.1667, 0.3755], ["Ga", 0.5, 0.5, 0.3755], ["Ga", 0.6667, 0.8333, 0.3755], ["Ga", 0.5, 0.0, 0.3755], ["Ga", 0.6667, 0.3333, 0.3755], ["Ga", 0.8333, 0.6667, 0.3755], ["Ga", 0.8333, 0.1667, 0.3755], ["N", 0.1667, 0.6667, 0.3619], ["N", 0.3333, 1.0, 0.3619], ["N", 0.1667, 0.1667, 0.3619], ["N", 0.3333, 0.5, 0.3619], ["N", 0.5, 0.8333, 0.3619], ["N", 0.5, 0.3333, 0.3619], ["N", 0.6667, 0.6667, 0.3619], ["N", 0.8333, 1.0, 0.3619], ["N", 0.6667, 0.1667, 0.3619], ["N", 0.8333, 0.5, 0.3619], ["N", 0.0, 0.8333, 0.3619], ["N", 1.0, 0.3333, 0.3619], ["H", 0.3333, 1.0, 0.3402], ["H", 0.1667, 0.1667, 0.3402], ["H", 0.3333, 0.5, 0.3402], ["H", 0.5, 0.8333, 0.3402], ["H", 0.6667, 0.6667, 0.3402], ["H", 0.6667, 0.1667, 0.3402], ["H", 0.8333, 0.5, 0.3402], ["H", 0.0, 0.8333, 0.3402], ["H", 1.0, 0.3333, 0.3402], ["Ga", 0.9976, 0.4936, 0.0014], ["Ga", 0.1519, 0.8237, 0.0007], ["Ga", 0.0009, 0.0054, 0.0005], ["Ga", 0.1698, 0.339, 0.9995], ["Ga", 0.3279, 0.6648, 0.0012], ["Ga", 0.334, 0.1659, 0.0007], ["Ga", 0.5104, 0.5057, 0.9981], ["Ga", 0.6604, 0.8316, 0.9994], ["Ga", 0.4966, 0.9977, 0.9981], ["Ga", 0.6681, 0.3329, 0.9991], ["Ga", 0.8539, 0.6754, 0.0001], ["Ga", 0.8318, 0.1657, 0.0009], ["N", 0.1611, 0.6622, 0.0149], ["N", 0.3273, 0.993, 0.0123], ["N", 0.1691, 0.1702, 0.0136], ["N", 0.3417, 0.5044, 0.013], ["N", 0.4965, 0.8332, 0.0136], ["N", 0.5028, 0.335, 0.0127], ["N", 0.6785, 0.6732, 0.0123], ["N", 0.8295, 0.9977, 0.0131], ["N", 0.6626, 0.1641, 0.0133], ["N", 0.8325, 0.4999, 0.0133], ["N", 0.0011, 0.8442, 0.0161], ["N", 0.9995, 0.3294, 0.0147], ["Ga", 0.1661, 0.6661, 0.0557], ["Ga", 0.3326, 0.9985, 0.0544], ["Ga", 0.1669, 0.1673, 0.0549], ["Ga", 0.3348, 0.5004, 0.0546], ["Ga", 0.4997, 0.8338, 0.0549], ["Ga", 0.5008, 0.3342, 0.0545], ["Ga", 0.6687, 0.668, 0.0543], ["Ga", 0.8327, 0.9993, 0.0548], ["Ga", 0.6657, 0.166, 0.0548], ["Ga", 0.8328, 0.4999, 0.0551], ["Ga", 0.9999, 0.8348, 0.0563], ["Ga", 0.0003, 0.3326, 0.0555], ["N", 0.0, 0.5, 0.0688], ["N", 0.1667, 0.8333, 0.0688], ["N", 0.0, 0.0, 0.0688], ["N", 0.1667, 0.3333, 0.0688], ["N", 0.3333, 0.6667, 0.0688], ["N", 0.3333, 0.1667, 0.0688], ["N", 0.5, 0.5, 0.0688], ["N", 0.6667, 0.8333, 0.0688], ["N", 0.5, 0.0, 0.0688], ["N", 0.6667, 0.3333, 0.0688], ["N", 0.8333, 0.6667, 0.0688], ["N", 0.8333, 0.1667, 0.0688], ["Ga", 0.0, 0.5, 0.1104], ["Ga", 0.1667, 0.8333, 0.1104], ["Ga", 0.0, 0.0, 0.1104], ["Ga", 0.1667, 0.3333, 0.1104], ["Ga", 0.3333, 0.6667, 0.1104], ["Ga", 0.3333, 0.1667, 0.1104], ["Ga", 0.5, 0.5, 0.1104], ["Ga", 0.6667, 0.8333, 0.1104], ["Ga", 0.5, 0.0, 0.1104], ["Ga", 0.6667, 0.3333, 0.1104], ["Ga", 0.8333, 0.6667, 0.1104], ["Ga", 0.8333, 0.1667, 0.1104], ["N", 0.1667, 0.6667, 0.124], ["N", 0.3333, 1.0, 0.124], ["N", 0.1667, 0.1667, 0.124], ["N", 0.3333, 0.5, 0.124], ["N", 0.5, 0.8333, 0.124], ["N", 0.5, 0.3333, 0.124], ["N", 0.6667, 0.6667, 0.124], ["N", 0.8333, 1.0, 0.124], ["N", 0.6667, 0.1667, 0.124], ["N", 0.8333, 0.5, 0.124], ["N", 0.0, 0.8333, 0.124], ["N", 1.0, 0.3333, 0.124], ["Ga", 0.1667, 0.6667, 0.1656], ["Ga", 0.3333, 1.0, 0.1656], ["Ga", 0.1667, 0.1667, 0.1656], ["Ga", 0.3333, 0.5, 0.1656], ["Ga", 0.5, 0.8333, 0.1656], ["Ga", 0.5, 0.3333, 0.1656], ["Ga", 0.6667, 0.6667, 0.1656], ["Ga", 0.8333, 1.0, 0.1656], ["Ga", 0.6667, 0.1667, 0.1656], ["Ga", 0.8333, 0.5, 0.1656], ["Ga", 0.0, 0.8333, 0.1656], ["Ga", 1.0, 0.3333, 0.1656], ["N", 0.0, 0.5, 0.1792], ["N", 0.1667, 0.8333, 0.1792], ["N", 0.0, 0.0, 0.1792], ["N", 0.1667, 0.3333, 0.1792], ["N", 0.3333, 0.6667, 0.1792], ["N", 0.3333, 0.1667, 0.1792], ["N", 0.5, 0.5, 0.1792], ["N", 0.6667, 0.8333, 0.1792], ["N", 0.5, 0.0, 0.1792], ["N", 0.6667, 0.3333, 0.1792], ["N", 0.8333, 0.6667, 0.1792], ["N", 0.8333, 0.1667, 0.1792], ["Ga", 0.0, 0.5, 0.2208], ["Ga", 0.1667, 0.8333, 0.2208], ["Ga", 0.0, 0.0, 0.2208], ["Ga", 0.1667, 0.3333, 0.2208], ["Ga", 0.3333, 0.6667, 0.2208], ["Ga", 0.3333, 0.1667, 0.2208], ["Ga", 0.5, 0.5, 0.2208], ["Ga", 0.6667, 0.8333, 0.2208], ["Ga", 0.5, 0.0, 0.2208], ["Ga", 0.6667, 0.3333, 0.2208], ["Ga", 0.8333, 0.6667, 0.2208], ["Ga", 0.8333, 0.1667, 0.2208], ["N", 0.1667, 0.6667, 0.2344], ["N", 0.3333, 1.0, 0.2344], ["N", 0.1667, 0.1667, 0.2344], ["N", 0.3333, 0.5, 0.2344], ["N", 0.5, 0.8333, 0.2344], ["N", 0.5, 0.3333, 0.2344], ["N", 0.6667, 0.6667, 0.2344], ["N", 0.8333, 1.0, 0.2344], ["N", 0.6667, 0.1667, 0.2344], ["N", 0.8333, 0.5, 0.2344], ["N", 0.0, 0.8333, 0.2344], ["N", 1.0, 0.3333, 0.2344], ["H", 0.3333, 1.0, 0.256], ["H", 0.1667, 0.1667, 0.256], ["H", 0.3333, 0.5, 0.256], ["H", 0.5, 0.8333, 0.256], ["H", 0.6667, 0.6667, 0.256], ["H", 0.6667, 0.1667, 0.256], ["H", 0.8333, 0.5, 0.256], ["H", 0.0, 0.8333, 0.256], ["H", 1.0, 0.3333, 0.256], ["O", 0.3418, 0.7825, 0.6875], ["O", 0.7787, 0.794, 0.9179], ["O", 0.2912, 0.4776, 0.6934], ["O", 0.653, 0.3166, 0.6353], ["In", 0.4908, 0.7277, 0.8701], ["O", 0.7519, 0.4375, 0.8429], ["In", 0.0674, 0.0977, 0.7164], ["Hf", 0.0034, 0.6616, 0.6598], ["O", 0.4941, 0.3708, 0.9124], ["O", 0.4553, 0.3825, 0.7983], ["O", 0.9916, 0.186, 0.6829], ["O", 0.8362, 0.1703, 0.6359], ["O", 0.8768, 0.1489, 0.9075], ["O", 0.5979, 0.0845, 0.8369], ["In", 0.3024, 0.8755, 0.8783], ["O", 0.179, 0.3677, 0.7948], ["In", 0.8437, 0.773, 0.7768], ["In", 0.2046, 0.9461, 0.7635], ["O", 0.5123, 0.9878, 0.6355], ["O", 0.3658, 0.6719, 0.6331], ["O", 0.001, 0.0288, 0.8584], ["O", 0.8843, 0.9173, 0.8083], ["O", 0.4623, 0.2819, 0.8462], ["Hf", 0.0576, 0.6212, 0.7768], ["In", 0.1833, 0.1919, 0.9435], ["O", 0.5899, 0.845, 0.8007], ["O", 0.697, 0.8861, 0.8598], ["In", 0.0931, 0.6389, 0.9407], ["Hf", 0.863, 0.4244, 0.7195], ["In", 0.6372, 0.14, 0.7603], ["O", 0.6956, 0.7097, 0.7381], ["O", 0.8398, 0.6464, 0.6356], ["O", 0.0484, 0.5451, 0.6907], ["In", 0.1831, 0.0034, 0.6581], ["O", 0.9995, 0.9973, 0.6364], ["O", 0.5695, 0.5414, 0.961], ["In", 0.4383, 0.2385, 0.7137], ["O", 0.2561, 0.7649, 0.9158], ["O", 0.4863, 0.4787, 0.6352], ["Hf", 0.4708, 0.5598, 0.7166], ["In", 0.3565, 0.2249, 0.883], ["O", 0.4827, 0.992, 0.958], ["O", 0.6424, 0.3206, 0.7339], ["O", 0.4394, 0.4039, 0.7443], ["O", 0.0216, 0.7305, 0.9703], ["O", 0.058, 0.484, 0.7443], ["O", 0.3374, 0.1651, 0.9615], ["O", 0.1352, 0.3831, 0.8572], ["Hf", 0.0232, 0.2057, 0.8746], ["O", 0.0633, 0.8319, 0.686], ["O", 0.6277, 0.8441, 0.9601], ["O", 0.2367, 0.174, 0.6872], ["O", 0.1519, 0.8234, 0.635], ["In", 0.7813, 0.2889, 0.823], ["O", 0.1778, 0.3515, 0.9614], ["Hf", 0.5818, 0.483, 0.8341], ["O", 0.7118, 0.5935, 0.7993], ["In", 0.8417, 0.8299, 0.8762], ["In", 0.4262, 0.8063, 0.7748], ["O", 0.4692, 0.6529, 0.9124], ["O", 0.5015, 0.4231, 0.6881], ["O", 0.9788, 0.4539, 0.9629], ["In", 0.2524, 0.5323, 0.8281], ["O", 0.9579, 0.439, 0.7979], ["O", 0.852, 0.1748, 0.8493], ["O", 0.8052, 0.3111, 0.6831], ["In", 0.6794, 0.8866, 0.7178], ["O", 0.8217, 0.5684, 0.6892], ["In", 0.0756, 0.9313, 0.829], ["O", 0.4815, 0.1287, 0.685], ["O", 0.1954, 0.7611, 0.7443], ["O", 0.0027, 0.0162, 0.9606], ["O", 0.2394, 0.6565, 0.7943], ["O", 0.4088, 0.9928, 0.7796], ["O", 0.8365, 0.2526, 0.7406], ["O", 0.3132, 0.7167, 0.8541], ["O", 0.3574, 0.0609, 0.9024], ["O", 0.5783, 0.9472, 0.7442], ["O", 0.001, 0.9069, 0.745], ["Hf", 0.8508, 0.0142, 0.6589], ["O", 0.9809, 0.7652, 0.8625], ["Hf", 0.23, 0.6439, 0.7154], ["In", 0.4972, 0.1761, 0.9352], ["O", 0.456, 0.5627, 0.8422], ["Hf", 0.6363, 0.1571, 0.6624], ["Hf", 0.8325, 0.307, 0.9363], ["O", 0.1675, 0.351, 0.6358], ["In", 0.8862, 0.7492, 0.7145], ["O", 0.3867, 0.6514, 0.7403], ["Hf", 0.9936, 0.3052, 0.7708], ["In", 0.0014, 0.3548, 0.6615], ["In", 0.8613, 0.5574, 0.8762], ["Hf", 0.49, 0.8117, 0.6593], ["O", 0.5119, 0.9081, 0.8966], ["O", 0.278, 0.1336, 0.7424], ["O", 0.8681, 0.9268, 0.6976], ["O", 0.8226, 0.1539, 0.9616], ["In", 0.8211, 0.9805, 0.9401], ["O", 0.8177, 0.1499, 0.7915], ["O", 0.6256, 0.2661, 0.7921], ["O", 0.0938, 0.2219, 0.7504], ["O", 0.6841, 0.5973, 0.8756], ["O", 0.674, 0.2269, 0.9073], ["O", 0.0454, 0.787, 0.7932], ["In", 0.6765, 0.0869, 0.8789], ["Hf", 0.4472, 0.8132, 0.9371], ["In", 0.4346, 0.1125, 0.8184], ["O", 0.0067, 0.5099, 0.6346], ["O", 0.6841, 0.857, 0.6357], ["Hf", 0.2783, 0.2751, 0.7764], ["O", 0.2227, 0.0953, 0.7983], ["O", 0.6814, 0.3158, 0.9598], ["In", 0.6276, 0.4373, 0.7685], ["O", 0.2696, 0.9789, 0.8454], ["O", 0.6702, 0.0011, 0.6801], ["O", 0.1758, 0.2084, 0.9002], ["O", 0.5658, 0.7208, 0.6885], ["O", 0.2989, 0.6808, 0.9631], ["Hf", 0.3155, 0.3538, 0.6608], ["In", 0.6606, 0.4886, 0.6571], ["Hf", 0.7514, 0.9831, 0.82], ["O", 0.877, 0.5846, 0.7485], ["O", 0.3158, 0.1865, 0.6355], ["O", 0.9304, 0.4986, 0.9106], ["Hf", 0.5915, 0.5769, 0.9211]]}, "definitions": "The barrier for holes is the channel's valence edge less the insulator's, and that for electrons is the insulator's conduction edge less the channel's. By our own rule, the glass's valence edge passes over one filled level for every 20 anions, which in oxides usually puts it 0.2 to 0.7 eV under the highest, and with nitrogen can put it further. Its conduction edge passes over up to as many empty levels that are spread over fewer than ten atoms.", "run_times": ["r²SCAN and HSE06 on the channel's crystal (4 atoms): 11 s on 16 vCPUs (Intel Xeon).", "melt, quench and vibrations of the glass with PET-MAD, 6 runs (108 atoms): 2,536 to 2,999 s each on 4 vCPUs (AMD EPYC).", "r²SCAN relaxation of the glass in the DFT code, 6 runs (108 atoms): 179 to 828 s each on 16 vCPUs (AMD EPYC, Intel Xeon).", "levels of the glass in the DFT code, once with HSE06 and twice with dielectric-dependent PBE0, 6 runs (108 atoms): 444 to 986 s each on 16 vCPUs (AMD EPYC, Intel Xeon).", "melt and quench of the insulator on the channel with PET-MAD, 10 runs (293 atoms): 1,024 to 2,036 s each on 16 vCPUs (AMD EPYC, Intel Xeon).", "r²SCAN relaxation of the stack in the DFT code, 10 runs (383 atoms): 410 to 1,141 s each on 16 vCPUs (AMD EPYC, Intel Xeon)."]}